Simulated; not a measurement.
{"formula": "Ge2SeS", "space_group": "Pmc2_1", "property": "point defect", "of": {"defect": "F on S's site"}, "method": {"name": "HSE06 supercell at one k-point, with the atoms held where r²SCAN+rVV10 left them after a search in PBEsol, and corrected for its size", "program": "VASP 6.6.1, with our DFT code for the band gap and the permittivities, our DFT code for the step to the valence-band top, and pydefect 0.10.1 for the correction", "known_error": "Twenty donors' levels were 0.13 eV from measured ones on average, but the eight deeper than 0.1 eV were 0.3 off and the worst 1.2. Any check of this hybrid's levels against measurement, here or in the notes, used r²SCAN's step from the supercell's highest filled level to the valence-band top. None was repeated with the hybrid's own step, which is used here. That step is calculated in our DFT code, and is taken to be the same in VASP."}, "notes": ["Charges from +1 to −1 were calculated, in a supercell of 48 atoms whose images lie 9.7 Å apart. There, at one mean-value k-point, away from Γ, VASP relaxed ten defect structures with PBEsol, and then, with r²SCAN+rVV10, the best at each charge that the defect held. A relaxation stops, often at its first step in the second functional, once it is predicted to gain under 4 meV more in the first or 8 meV in the second, and that gain is counted. One that runs out of steps may have up to 50 meV left. The size correction (after Kumagai and Oba) uses a static permittivity of 17 to 22 by axis.", "Only the nearest neighbours are listed, so longer bonds may be left out.", "The remaining notes are on the crystal's structure and ground state.", "The gap in r²SCAN+rVV10 is typically 20 to 30% too narrow, by our tests."], "structure": {"cell": {"a": 3.703, "b": 4.499, "c": 10.748}, "sites": [["Ge", "2a", 0, 0.1086, 0], ["Ge", "2b", 0.5, 0.3558, 0.2485], ["Se", "2a", 0, 0.2617, 0.7685], ["S", "2b", 0.5, 0.2392, 0.4682]], "relaxed_in": "r²SCAN+rVV10", "starting_structure": "a calculated one from the Materials Project"}, "values": {"host_band_gap_eV": 1.55, "stable_charges": [1, -1], "transition_levels": [{"charges": "+1/-1", "above_valence_band_eV": 0.94, "below_conduction_band_eV": 0.62}]}, "ground_state": {"method": "r²SCAN+rVV10", "program": "our DFT code", "energy_above_hull_meV_per_atom": 31, "magnetic_order": "none"}, "notes_on_the_results": {"notes": ["VASP then ran HSE06 on three of the defect's structures and on the perfect cell, with the atoms held. Those are the states that were stable in r²SCAN or might become so, and the hybrid hasn't tested any other charge. The valence-band top is the perfect cell's highest level, moved by HSE06's own step from its k-point to the true top, and the gap of 1.6 eV is HSE06's by our DFT code. The step from the perfect cell's highest filled level to the valence-band top is 0.27 eV, by two HSE06 runs in our DFT code on r²SCAN+rVV10's structures: the perfect supercell at its one k-point, and the crystal's own cell on a k-mesh. Having only one k-point shifts that level, usually downwards through the exact exchange, and counting the step from it cancels that error.", "As the Fermi level rises through the gap, the defect's charge goes from +1 to −1. (+1/−1) lies 0.94 eV above the valence-band top and 0.62 eV below the conduction-band bottom. It takes more than one electron at once (negative U), and there the charge 0 lies 0.28 eV higher.", "Counting from the valence-band top, the study from r²SCAN+rVV10's energies, in the same gap, has (+1/−1) at 0.84 eV.", "At a charge of +1, it has 2 Ge at 2.00 to 2.09 Å, where S had 3 Ge at 2.42 to 2.45 Å (of which 1 Ge is now 3.49 Å away), and lies 0.7 Å off the site. At a charge of −1, it has 1 Ge at 1.84 Å, where S had 3 Ge at 2.42 to 2.45 Å (of which 2 Ge are now 2.68 to 3.07 Å away), and lies 1.1 Å off the site, and one Ge atom has moved 0.8 Å towards the defect's site."]}, "run_times": {"this_property": ["Our DFT code, r²SCAN single point, 2 runs (8 atoms): 10 s (60 k-points) and 10 s (210 k-points) on 4 vCPUs (Intel Xeon 6975P-C).", "Our DFT code, r²SCAN single point with band energies, 5 runs (8 atoms): from 6 s (60 k-points, bands at 10 k-points) to 17 s (60 k-points, bands at 84 k-points) on 4 vCPUs, summing to 50 s.", "Our DFT code, HSE06 single point with band energies (8 atoms, 96 k-points, bands at 4 k-points): 69 s on 16 vCPUs (AMD EPYC).", "Our DFT code, r²SCAN DFPT Γ-point phonons, permittivity and Born charges with their ground state (8 atoms, 120 k-points, 360-point k-mesh for the density and further k-points of its own for the field's response): 1.8 min on 16 vCPUs (AMD EPYC).", "pydefect, finite-size charge corrections, 11 runs: 2 to 3 s each on 4 vCPUs (AMD EPYC), summing to 25 s.", "Our DFT code, HSE06 single point of the perfect supercell for the step to the valence-band top (48 atoms, 1 k-point): 33 s on 16 vCPUs (Intel Xeon).", "Our DFT code, HSE06 single point with band edges for the step to the valence-band top (8 atoms, 126 k-points): 11 s on 16 vCPUs (Intel Xeon).", "Its runs, timed or not, include those on the perfect crystal, and the semilocal search for the defect's structures."]}}